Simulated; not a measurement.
{"material": "amorphous Co₇₅Si₁₅B₁₀", "nominal_atomic_percent": {"B": 10.0, "Co": 75.0, "Si": 15.0}, "how_its_cells_were_made": "The learned potential PET-OMat-S 1.0 cooled 4 melts of about 100 atoms (starting temperature 2400 to 2700 K) at 66 to 74 K/ps, with its pressure corrected to DFT's, to 45% of their starting temperature, and then to 300 K in a few ps. VASP, in r²SCAN at one k-point, with collinear spin from a ferromagnetic start, then relaxed each glass's atoms and volume at 0 K. So fast a quench leaves more disorder than a real glass has, and the composition may really crystallise or unmix.", "cell": "Number 1 of 4. One cell's values scatter about the glass's.", "atoms_in_the_cell": {"B": 10, "Co": 74, "Si": 15}, "structure": {"method": "A learned potential's quench, relaxed in r²SCAN by VASP.", "cubic_cell_side_angstrom": 10.087, "positions_angstrom": {"B": [[0.2, 2.51, 1.87], [1.74, 8.94, 5.88], [5.36, 5.04, 3.87], [4.86, 8.05, 5.11], [1.08, 5.48, 7.73], [9.91, 1.34, 9.42], [2.5, 6.38, 7.07], [7.18, 5.14, 3.48], [7.37, 8.15, 2.89], [2.83, 5.67, 1.46]], "Co": [[6.48, 3.26, 4.06], [3.35, 9.46, 4.86], [8.91, 6.45, 3.93], [8.45, 8.29, 0.35], [4.49, 3.56, 2.62], [5.69, 9.51, 6.2], [8.66, 4.02, 4.46], [9.79, 5.59, 6.27], [2.73, 2.42, 6.47], [4.61, 3.14, 8.03], [2.24, 6.19, 9.32], [6.43, 2.23, 6.36], [5.75, 8.11, 1.54], [0.38, 8.33, 4.6], [0.4, 9.59, 8.92], [4.59, 7.25, 9.35], [4.56, 3.76, 5.49], [0.81, 4.99, 4.23], [8.24, 5.01, 0.01], [6.57, 8.69, 8.61], [1.73, 1.2, 2.63], [7.54, 6.37, 1.93], [1.4, 6.59, 2.61], [8.33, 2.16, 2.75], [9.34, 4.39, 2.25], [5.69, 4.9, 9.6], [7.09, 5.56, 5.55], [3.82, 9.87, 2.4], [7.15, 3.25, 8.81], [2.29, 4.77, 5.99], [5.65, 9.3, 3.66], [3.38, 4.16, 0.21], [2.3, 10.07, 7.33], [5.64, 1.51, 2.44], [0.42, 3.21, 6.19], [0.89, 8.11, 0.59], [2.37, 0.03, 0.47], [8.76, 1.63, 5.29], [3.63, 8.0, 6.88], [9.94, 0.4, 1.17], [4.37, 9.55, 8.61], [5.23, 2.67, 0.18], [3.24, 7.75, 1.08], [2.14, 3.84, 8.33], [8.8, 8.32, 8.08], [4.46, 1.49, 4.55], [6.84, 3.89, 1.68], [7.7, 6.09, 7.92], [4.01, 5.45, 7.87], [4.91, 5.85, 1.66], [2.26, 7.04, 5.04], [1.01, 7.67, 7.25], [8.74, 1.85, 7.76], [0.36, 2.67, 3.85], [6.16, 1.09, 8.47], [9.88, 6.51, 9.0], [9.39, 8.33, 2.51], [3.24, 5.27, 3.63], [1.38, 0.94, 5.14], [3.82, 7.57, 3.32], [3.26, 1.61, 9.0], [8.19, 0.25, 9.48], [0.99, 1.73, 7.9], [4.49, 6.1, 5.52], [6.11, 6.93, 3.82], [9.94, 9.81, 6.47], [8.01, 9.13, 4.6], [0.84, 4.7, 0.33], [5.35, 0.06, 0.5], [1.37, 2.33, 0.22], [9.75, 4.06, 8.41], [9.01, 2.77, 0.34], [1.85, 3.84, 2.23], [7.58, 9.95, 2.06]], "Si": [[4.37, 1.04, 6.87], [1.68, 8.95, 2.65], [5.86, 7.26, 6.96], [8.24, 3.82, 6.67], [6.79, 0.97, 4.4], [5.99, 4.64, 7.21], [7.71, 0.03, 6.87], [3.47, 1.9, 1.36], [7.13, 1.7, 0.73], [8.59, 7.48, 6.0], [2.46, 8.39, 8.95], [9.7, 0.32, 3.6], [6.75, 6.84, 9.93], [9.66, 6.42, 1.26], [2.62, 3.02, 4.27]]}}, "density": {"method": "The volume that VASP's r²SCAN gave after the learned potential's quench.", "known_error": "Against 31 measured amorphous metals it was 3% high on average, and its root-mean-square error in a change was 9%.", "g_per_cm3": 7.91}}